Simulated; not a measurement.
{"formula": "ZrO2", "space_group": "Pca2_1", "property": "point defect", "of": {"defect": "Zn on Zr's site"}, "method": {"name": "HSE06 supercell at one k-point, with the atoms relaxed from where r²SCAN left them after a search in PBEsol, and corrected for its size, with r²SCAN's changes of energy in a larger supercell of 192 atoms", "program": "VASP 6.6.1, with our DFT code for the band gap and the permittivities, and pydefect 0.10.1 for the correction", "known_error": "This sort of defect wasn't checked systematically, but donors' levels deeper than 0.1 eV were 0.3 eV from measured ones on average, and anion vacancies' 0.5 eV; those tests had no larger supercell and no relaxation in the hybrid. This method failed a later check on impurities of many sorts, though it would have passed without the cases in Ge. It missed 11 of 52 measured levels, and we allowed at most a fifth. With each missed one put at a band edge, it was off by 17% of the gap on average, and a guess of mid-gap by 24%. That leaves out 54 more, which it hadn't settled or hadn't been run for. Of the 33 in hosts other than Ge it missed 2, and was off by 9%, against that guess's 24%."}, "notes": ["Charges from +2 to −2 were calculated, in a supercell of 96 atoms whose images lie 10.6 Å apart. There, at one mean-value k-point, away from Γ, VASP relaxed 55 defect structures with PBEsol, and then, with r²SCAN, the best at each charge that the defect held. A relaxation stops, often at its first step in the second functional, once it is predicted to gain under 4 meV more in the first or 8 meV in the second, and that gain is counted. One that runs out of steps may have up to 50 meV left. The size correction (after Kumagai and Oba) uses a static permittivity of 22 to 28 by axis.", "The remaining notes are on the crystal's structure and ground state.", "The gap in r²SCAN is typically 20 to 30% too narrow, by our tests."], "caution": "Some of these results are doubtful; see the notes after them.", "structure": {"cell": {"a": 5.287, "b": 5.073, "c": 5.098}, "sites": [["Zr", "4a", 0.0306, 0.2336, 0], ["O", "4a", 0.1342, 0.4323, 0.3582], ["O", "4a", 0.2294, 0.9637, 0.7512]], "relaxed_in": "r²SCAN", "starting_structure": "a calculated one from the Materials Project"}, "values": {"stable_charges": null, "transition_levels": null}, "ground_state": {"method": "r²SCAN", "program": "our DFT code", "energy_above_hull_meV_per_atom": 17, "magnetic_order": "none"}, "notes_on_the_results": {"notes": ["VASP then relaxed the perfect cell and six of the defect's structures in HSE06, on the same lattice. The perfect cell's atoms moved by up to 0.02 Å, which gained 0.04 eV, and the defect's structures were given the same moves beforehand. The valence-band top is the perfect cell's highest level, moved by r²SCAN's step from its k-point to the true top. The gap of 5.51 eV is HSE06's by our DFT code on r²SCAN's structure, plus the 0.01 eV by which relaxing widened it at the cell's k-point.", "With r²SCAN, VASP also relaxed the states that are stable or nearly so in a larger supercell, of 192 atoms whose images lie 14.4 Å apart, and corrected them likewise. That changed their energies by 0.00 eV at +2, +0.06 eV at +1, −0.02 eV at 0, +0.02 eV at −1 and +0.01 eV at −2. HSE06 wasn't run in that cell, and its energies at those charges are given the same changes.", "Its levels in HSE06 aren't settled, since not every run finished soundly.", "Counting from the valence-band top, the study from r²SCAN's energies, in HSE06's gap of 5.50 eV on r²SCAN's structure, has (+2/0) at 0.25 eV; (0/−2) at 1.29 eV.", "These further numbers aren't settled. By HSE06's own states, at +1, 0, −1 and −2, (+1/0) lies 0.20 eV above the valence-band top, the metastable (−1/−2) lies 1.01 eV above the valence-band top and (0/−2) lies 1.40 eV above the valence-band top.", "This defect has settled charges or levels only in r²SCAN, so no other functional confirms them.", "Across a series of dopants on Zr's site in this crystal, r²SCAN, HSE06 and DD-RSH-CAM agree on the trend of the levels that all three give as values. Among 12 dopants, 24 pairs of those levels have the same charges and lie at least 5% of the gap apart in some functional, and all three put 24 of these pairs in the same order. That leaves out any level that one of them doesn't settle, on which they may agree less. On whether a dopant can turn positive, negative, both or neither anywhere in the gap, they agree for 9 of the 10 whose stable charges all three give.", "The remaining notes are on the crystal's structure and ground state.", "The crystal lies 17 meV per atom above another structure of this formula, a measured one (COD 2300296) in space group P2_1/c."]}, "run_times": {"this_property": ["Our DFT code, r²SCAN single point (12 atoms, 72 k-points): 4 s on 4 vCPUs (AMD EPYC).", "Our DFT code, HSE06 single point with band energies (12 atoms, 36 k-points, bands at 8 k-points): 55 s on 16 vCPUs (Intel Xeon).", "Our DFT code, r²SCAN single point with band energies (12 atoms, 128 k-points, bands at 4 k-points): 6 s on 4 vCPUs (AMD EPYC).", "Our DFT code, r²SCAN DFPT Γ-point phonons, permittivity and Born charges with their ground state (12 atoms, 72 k-points, further k-points of its own for the field's response): 13 s on 16 vCPUs (AMD EPYC).", "pydefect, finite-size charge corrections, 55 runs: 2 to 5 s each on 4 vCPUs, summing to 2.6 min.", "Its runs, timed or not, include those on the perfect crystal, and the semilocal search for the defect's structures."]}}